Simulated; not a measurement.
{"formula": "CdV2O6", "space_group": "C2/m", "property": "electronic permittivity and Born charges", "method": {"name": "HSE06 perturbation theory, with the ions held, on the structure from r²SCAN", "program": "dft", "known_error": "In our tests of HSE06 on 19 crystals without moments, the electronic permittivity was typically 2% from the measured one, and at worst 35% too low."}, "notes": ["The indices and the reflectance, at normal incidence, hold well below the gap and above the vibrations, and the polarisability is by Clausius and Mossotti's relation. A single permittivity is a mean over directions, and the single index and the reflectance follow from the mean electronic permittivity. The principal indices are listed lowest first, and the birefringence is their spread.", "Tensors have x along a and y in the plane of a and b, and a Born tensor is that of the atom at its site's listed position, with a row for each direction of the field. An element's sites are numbered in the structure's order.", "The structure's stability wasn't tested in HSE06.", "The remaining notes are on the crystal's structure and ground state.", "In our tests on thirteen oxides of pentavalent V, the gap in r²SCAN was from 13% narrower than the measured one to 30% wider, and more often wider."], "values": {"electronic_permittivity": 4.0, "refractive_index": 2.0, "principal_refractive_indices": [1.934, 1.988, 2.075], "birefringence": 0.14, "reflectance_below_the_gap": 0.111, "electronic_polarisability_Å3_per_formula_unit": 14.6, "electronic_permittivity_tensor": [[3.76, 0, 0.06], [0, 4.3, 0], [0.06, 0, 3.93]], "born_charges_e": [{"site": "Cd", "mean": 2.89, "tensor": [[3.18, 0, -0.65], [0, 2.49, 0], [0.53, 0, 3.01]]}, {"site": "V", "mean": 4.55, "tensor": [[3.79, 0, 0.61], [0, 5.82, 0], [-0.09, 0, 4.03]]}, {"site": "O1", "mean": -1.57, "tensor": [[-2.94, 0, 0.88], [0, -0.79, 0], [0.83, 0, -0.98]]}, {"site": "O2", "mean": -2.45, "tensor": [[-0.56, 0, 0.23], [0, -4.78, 0], [0.52, 0, -2.01]]}, {"site": "O3", "mean": -1.97, "tensor": [[-1.88, 0, -1.4], [0, -1.5, 0], [-1.53, 0, -2.54]]}]}, "structure": {"cell": {"a": 9.895, "b": 3.593, "c": 7.074, "beta": 102.87}, "sites": [["Cd", "2a", 0, 0, 0], ["V", "4i", 0.2346, 0, 0.674], ["O", "4i", 0.0844, 0, 0.7325], ["O", "4i", 0.2477, 0, 0.3963], ["O", "4i", 0.3605, 0, 0.8777]], "relaxed_in": "r²SCAN", "starting_structure": "a calculated one from the Materials Project"}, "ground_state": {"method": "r²SCAN", "program": "dft", "energy_above_hull_meV_per_atom": 0, "magnetic_order": "none"}, "run_times": {"this_property": ["HSE06 single point (9 atoms, 36 k-points): 12 s on 16 vCPUs (Intel Xeon).", "HSE06 DFPT permittivity and Born charges with their ground state (9 atoms, 36 k-points, further k-points of its own for the field's response): 40 s on 16 vCPUs (Intel Xeon).", "Together these used 14 vCPU-minutes."]}}